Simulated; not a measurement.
{"formula": "YGaTeO6", "space_group": "P-31c", "property": "infrared spectrum", "method": {"name": "r²SCAN, from the harmonic vibrations at Γ and the Born charges", "program": "dft", "known_error": "In our tests of r²SCAN on 200 measured infrared and Raman lines of 41 crystals, half of the frequencies were within 1.6% and nine in ten within 7%, soft ones worst, but no intensity was compared with a measurement."}, "notes": ["By symmetry, the optical modes are 3A1g + 8Eg, seen in Raman spectra alone; 5A2u + 9Eu, seen in infrared spectra alone; and 4A1u + 5A2g, seen in neither.", "Only a few kinds of bond are examined in naming a mode's motion, so it may also stretch others.", "The lines are at their harmonic, transverse frequencies. Stability away from Γ wasn't calculated. Intensities are areas, averaged over directions and for a mole of the formula as it's written. A relative one has the largest as 100, and is null where symmetry forbids the line. Brackets give the direction of the field that is absorbed. Only the main shares of the kinetic energy are given.", "The values leave out spin–orbit coupling.", "The remaining notes are on the crystal's structure and ground state.", "The gap in r²SCAN is typically 20 to 30% too narrow, by our tests."], "structure": {"cell": {"a": 5.101, "c": 9.781}, "sites": [["Y", "2b", 0, 0, 0], ["Ga", "2c", "1/3", "2/3", 0.25], ["Te", "2d", "2/3", "1/3", 0.25], ["O", "12i", 0.0085, 0.3665, 0.6402]], "relaxed_in": "r²SCAN", "starting_structure": "a calculated one from the Alexandria database"}, "values": {"infrared_active_lines": 14, "strongest_line_cm-1": 504, "its_intensity_km_per_mol": 1728, "total_intensity_km_per_mol": 6667, "highest_polar_longitudinal_frequency_cm-1": 752, "lines": [{"frequency_cm-1": 103, "symmetry": "Eg", "relative_intensity": null, "raman_active": true, "kinetic_energy": "Te 44%, O 30%, Ga 26%"}, {"frequency_cm-1": 142, "symmetry": "A2g", "relative_intensity": null, "raman_active": false, "kinetic_energy": "Ga 42%, O 29%, Te 29%"}, {"frequency_cm-1": 142, "symmetry": "Eu (⊥ c)", "relative_intensity": 1, "raman_active": false, "kinetic_energy": "Y 96%"}, {"frequency_cm-1": 154, "symmetry": "A2g", "relative_intensity": null, "raman_active": false, "kinetic_energy": "Te 48%, Ga 46%"}, {"frequency_cm-1": 160, "symmetry": "A2u (∥ c)", "relative_intensity": 1, "raman_active": false, "kinetic_energy": "Ga 57%, Te 34%"}, {"frequency_cm-1": 172, "symmetry": "Eu (⊥ c)", "relative_intensity": 25, "raman_active": false, "kinetic_energy": "Y 75%"}, {"frequency_cm-1": 177, "symmetry": "A2u (∥ c)", "relative_intensity": 18, "raman_active": false, "kinetic_energy": "Y 58%, O 33%"}, {"frequency_cm-1": 219, "symmetry": "Eu (⊥ c)", "relative_intensity": 0, "raman_active": false, "kinetic_energy": "O 93%"}, {"frequency_cm-1": 238, "symmetry": "A1u", "relative_intensity": null, "raman_active": false, "kinetic_energy": "Y 96%"}, {"frequency_cm-1": 255, "symmetry": "Eg", "relative_intensity": null, "raman_active": true, "kinetic_energy": "O 84%"}, {"frequency_cm-1": 294, "symmetry": "Eu (⊥ c)", "relative_intensity": 53, "raman_active": false, "kinetic_energy": "O 51%, Ga 48%"}, {"frequency_cm-1": 308, "symmetry": "Eg", "relative_intensity": null, "raman_active": true, "kinetic_energy": "Ga 51%, O 45%"}, {"frequency_cm-1": 320, "symmetry": "A2u (∥ c)", "relative_intensity": 6, "raman_active": false, "kinetic_energy": "O 72%, Y 16%"}, {"frequency_cm-1": 334, "symmetry": "Eu (⊥ c)", "relative_intensity": 1, "raman_active": false, "kinetic_energy": "O 44%, Te 32%, Ga 21%"}, {"frequency_cm-1": 342, "symmetry": "Eg", "relative_intensity": null, "raman_active": true, "kinetic_energy": "O 62%, Te 30%"}, {"frequency_cm-1": 342, "symmetry": "A2g", "relative_intensity": null, "raman_active": false, "kinetic_energy": "O 90%"}, {"frequency_cm-1": 349, "symmetry": "A1u", "relative_intensity": null, "raman_active": false, "kinetic_energy": "O 100%"}, {"frequency_cm-1": 381, "symmetry": "A1g", "relative_intensity": null, "raman_active": true, "kinetic_energy": "O 100%"}, {"frequency_cm-1": 411, "symmetry": "Eu (⊥ c)", "relative_intensity": 56, "raman_active": false, "kinetic_energy": "O 91%", "motion": "stretches Ga–O"}, {"frequency_cm-1": 429, "symmetry": "Eg", "relative_intensity": null, "raman_active": true, "kinetic_energy": "O 94%", "motion": "stretches Ga–O"}, {"frequency_cm-1": 473, "symmetry": "A2u (∥ c)", "relative_intensity": 49, "raman_active": false, "kinetic_energy": "O 76%", "motion": "stretches Ga–O"}, {"frequency_cm-1": 504, "symmetry": "Eu (⊥ c)", "relative_intensity": 100, "raman_active": false, "kinetic_energy": "O 89%", "motion": "stretches Ga–O"}, {"frequency_cm-1": 518, "symmetry": "Eg", "relative_intensity": null, "raman_active": true, "kinetic_energy": "O 91%", "motion": "stretches Ga–O"}, {"frequency_cm-1": 532, "symmetry": "A2g", "relative_intensity": null, "raman_active": false, "kinetic_energy": "O 93%", "motion": "stretches Ga–O"}, {"frequency_cm-1": 588, "symmetry": "Eu (⊥ c)", "relative_intensity": 7, "raman_active": false, "kinetic_energy": "O 100%", "motion": "stretches Te–O"}, {"frequency_cm-1": 598, "symmetry": "A1g", "relative_intensity": null, "raman_active": true, "kinetic_energy": "O 100%", "motion": "stretches Ga–O"}, {"frequency_cm-1": 605, "symmetry": "A1u", "relative_intensity": null, "raman_active": false, "kinetic_energy": "O 99%", "motion": "stretches Ga–O"}, {"frequency_cm-1": 607, "symmetry": "Eg", "relative_intensity": null, "raman_active": true, "kinetic_energy": "O 99%", "motion": "stretches Te–O"}, {"frequency_cm-1": 632, "symmetry": "A2u (∥ c)", "relative_intensity": 40, "raman_active": false, "kinetic_energy": "O 88%", "motion": "stretches Te–O"}, {"frequency_cm-1": 677, "symmetry": "Eu (⊥ c)", "relative_intensity": 27, "raman_active": false, "kinetic_energy": "O 96%", "motion": "stretches Te–O"}, {"frequency_cm-1": 687, "symmetry": "Eg", "relative_intensity": null, "raman_active": true, "kinetic_energy": "O 95%", "motion": "stretches Te–O"}, {"frequency_cm-1": 728, "symmetry": "A1u", "relative_intensity": null, "raman_active": false, "kinetic_energy": "O 98%", "motion": "stretches Te–O"}, {"frequency_cm-1": 728, "symmetry": "A1g", "relative_intensity": null, "raman_active": true, "kinetic_energy": "O 100%", "motion": "stretches Te–O"}, {"frequency_cm-1": 751, "symmetry": "A2g", "relative_intensity": null, "raman_active": false, "kinetic_energy": "O 83%", "motion": "stretches Te–O"}]}, "ground_state": {"method": "r²SCAN", "program": "dft", "energy_above_hull_meV_per_atom": 0, "magnetic_order": "none"}, "notes_on_the_results": {"notes": ["The Born charges, as means over directions and each element's atoms, are 4.21 for Y, 3.14 for Ga, 5.01 for Te and −2.06 for O. A line's dipole needn't follow from the mean Born charges, since their principal values run from 2.31 to 3.55 for Ga and from −2.77 to −1.27 for O."]}, "run_times": {"this_property": ["r²SCAN DFPT Γ-point phonons, permittivity and Born charges with their ground state (18 atoms, 48 k-points, further k-points of its own for the field's response): 31 s on 16 vCPUs (AMD EPYC)."]}}